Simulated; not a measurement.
{"formula": "Cd2SnGeP4", "space_group": "I-4", "property": "elastic stiffness", "method": {"name": "r²SCAN, from the stresses under strains of about 1% with the atoms relaxed, at 0 K", "program": "dft", "known_error": "In our tests of r²SCAN on semiconductors and insulators without moments, the bulk modulus was typically 6% from the measured one (167 crystals), and the shear modulus 4%, mostly too high (57)."}, "notes": ["The constants are the independent ones, in Voigt's notation, with x along a and y in the plane of a and b.", "The first three moduli are a polycrystal's, as Hill's means of Reuss's and Voigt's bounds, and they give the sound speeds and the Debye temperature. The hydrostatic bulk modulus is a single crystal's, in the limit of zero pressure. The minimum conductivity is Cahill's estimate of what vibrations alone would carry in the same solid fully disordered, at high temperature, and isn't the crystal's.", "An elastically stable crystal can still have unstable vibrations.", "The values leave out spin–orbit coupling."], "values": {"bulk_modulus_GPa": 69.1, "shear_modulus_GPa": 34.8, "young_modulus_GPa": 89.5, "poisson_ratio": 0.28, "elastically_stable": true, "elastic_constants_GPa": {"C11": 102, "C12": 52.0, "C13": 55.0, "C33": 95.1, "C44": 47.2, "C66": 45.3, "C16": 0.4}, "density_g_per_cm3": 4.68, "hydrostatic_bulk_modulus_GPa": 69.1, "bulk_modulus_bounds_GPa": [69.1, 69.1], "shear_modulus_bounds_GPa": [32.6, 37.0], "universal_anisotropy_index": 0.68, "bulk_over_shear_modulus": 1.99, "young_moduli_along_x_y_z_GPa": [63.9, 63.9, 55.7], "linear_compressibilities_along_x_y_z_per_TPa": [4.69, 4.69, 5.1], "longitudinal_sound_speed_km_per_s": 4.97, "transverse_sound_speed_km_per_s": 2.73, "mean_sound_speed_km_per_s": 3.04, "debye_temperature_K": 314, "minimum_lattice_thermal_conductivity_W_per_m_K": 0.7}, "structure": {"cell": {"a": 5.844, "c": 11.229}, "sites": [["Cd", "2a", 0, 0, 0], ["Cd", "2c", 0, 0.5, 0.25], ["Sn", "2b", 0, 0, 0.5], ["Ge", "2d", 0, 0.5, 0.75], ["P", "8g", 0.2293, 0.2649, 0.6309]], "relaxed_in": "r²SCAN", "starting_structure": "a calculated one from the Open Quantum Materials Database"}, "ground_state": {"method": "r²SCAN", "program": "dft", "energy_above_hull_meV_per_atom": 4, "magnetic_order": "none"}, "notes_on_the_results": {"notes": ["The remaining notes are on the crystal's structure and ground state.", "At its size, the gap in r²SCAN is typically 20 to 40% too narrow, by our tests, and can be under half the real one."]}, "run_times": {"this_property": ["r²SCAN relaxation in a fixed cell for the elastic constants, 4 runs (8 atoms, 5×5×5 k-mesh): from 14 s to 29 s (both of those: 4 steps) on 16 vCPUs, summing to 85 s.", "r²SCAN relaxation in a fixed cell for the elastic constants (8 atoms, 5×5×5 k-mesh, 1 step): 21 s on 4 vCPUs (Intel Xeon).", "Together these used 24 vCPU-minutes."]}}